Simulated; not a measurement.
{"formula": "Cs3NaU3S8", "space_group": "R-3m", "property": "electric field gradients and quadrupole couplings", "method": {"name": "r²SCAN+rVV10", "program": "dft", "known_error": "In our tests on 74 crystals, none a known magnet or with a U, 83 quadrupole couplings lay typically 10% from the measured ones, but small ones can be far off, and in four salts with nearly degenerate d orbitals Fe's Mössbauer splittings were mostly 1.6 to 3 times too large."}, "notes": ["The gradients are for atoms at rest. Vzz is the tensor's principal value of largest size. A coupling is the size of eQVzz/h, for the isotope's tabulated quadrupole moment Q (Stone, IAEA, INDC(NDS)-0833, 2021). A site's number counts its element's sites in the structure's order.", "Spin–orbit coupling is left out, which can move the gradients at and beside U. In our tests it moved some heavy elements' by next to nothing, and Bi's in Bi₂Se₃ by over half.", "The gradients are those of the magnetic state, whose order, uneven filling of the orbitals or slight distortion can give a site a gradient or an asymmetry that the structure's symmetry forbids. Where it makes a site's atoms differ, the largest is given. An NQR line leaves out the hyperfine field of that order, which would split it.", "The remaining notes are on the crystal's structure and ground state.", "A partly filled 5f shell has several states in r²SCAN, and a calculation can end in one that is up to 0.1 eV per atom above the lowest, with another gap and another ranking of the magnetic orders.", "The ground state's moments on uranium are the spins alone, without the orbital moments that spin–orbit coupling brings. The real moments on uranium, and their order, may be quite different, or they may vanish.", "r²SCAN puts the filled 5f levels of uranium too high and the empty ones too low, so the real gap may be much wider than r²SCAN's.", "With spin–orbit coupling a gap in r²SCAN+rVV10 is usually too narrow, so it needn't be nearer the real one than the gap without.", "r²SCAN+rVV10 can choose the wrong magnetic order, or give one to a crystal that really has none."], "caution": "Some of these results are doubtful; see the notes after them.", "structure": {"cell": {"a": 8.157, "c": 23.989}, "sites": [["Cs", "9d", 0.5, 0, 0.5], ["Na", "3a", 0, 0, 0], ["U", "9e", 0.5, 0, 0], ["S", "6c", 0, 0, 0.2722], ["S", "18h", 0.1554, 0.8446, 0.6068]], "relaxed_in": "r²SCAN+rVV10", "starting_structure": "a calculated one from the Alexandria database"}, "values": {"sites": {"Cs": {"Vzz_1e21_V_per_m2": -13.5, "asymmetry": 0.72, "isotope": "133Cs", "quadrupole_coupling_size_MHz": 1.12, "highest_NQR_line_MHz": 0.226}, "Na": {"Vzz_1e21_V_per_m2": 0.43, "asymmetry": 0.0, "Vzz_axis": "along c", "isotope": "23Na", "quadrupole_coupling_size_MHz": 1.08, "highest_NQR_line_MHz": 0.539}, "U": {"Vzz_1e21_V_per_m2": null}, "S1": {"Vzz_1e21_V_per_m2": -0.73, "asymmetry": 0.0, "isotope": "33S", "quadrupole_coupling_size_MHz": 1.22, "highest_NQR_line_MHz": 0.61}, "S2": {"Vzz_1e21_V_per_m2": -0.88, "asymmetry": 0.7, "isotope": "33S", "quadrupole_coupling_size_MHz": 1.47, "highest_NQR_line_MHz": 0.794}}}, "ground_state": {"method": "r²SCAN+rVV10", "program": "dft", "energy_above_hull_meV_per_atom": 19, "magnetic_order": "ferromagnetic", "kind_of_order_is_decided_in_this_method": false}, "notes_on_the_results": {"notes": ["In 10²¹ V/m², Vzz comes out as −11.0 (asymmetry 0.92) at U. That isn't given as a value, since the f shell may be partly filled, and this calculation can't be relied on for which of its orbitals are filled.", "Where the asymmetry is near 1, Vzz's sign and axis say little.", "The remaining notes are on the crystal's structure and ground state.", "The magnetic order is undecided, since the lowest states are too close to rank with confidence."]}, "run_times": {"this_property": ["r²SCAN+rVV10 single point with electric field gradients (15 atoms, 98 k-points, spin-polarised): 83 s on 16 vCPUs (Intel Xeon)."]}}